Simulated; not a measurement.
{"material": "Sc(0001) on BN(0001) (layered boron nitride structure)", "family": "metal films on ceramics with which they would react", "design": {"metal": "Sc(0001)", "substrate": "hBN(0001)"}, "interface": "Sc(0001) on BN(0001) (layered boron nitride structure)", "metal_structure": "hcp", "model": "A clean film on a clean face, at 0 K. It is strained to a common cell with at least six of its atoms to a layer, and never to a smaller one or a multiple of that, even where the two lattices match, so it usually meets the face at many different sites. The work of adhesion is the work to part them, or twice the metal's surface energy if that is less. The contact angle follows from it by the Young–Dupré equation.", "method": "r²SCAN+rVV10 with PAW at 450 eV, in the DFT code. The learned potential PET-MAD searched for the face's reconstruction and the film's placing, and DFT relaxed the lowest that it found, with the ceramic's lower half held and the film's outer layers rigid. There is no dipole correction. Each material's crystal and surface energy, and an insulator's band edges, were calculated once beforehand, and aren't among this design's timed runs.", "check_against_measurements": {"summary": "This method failed its check. On 45 pairs that would react, changes in the work of adhesion were 1.3 J/m² from those of liquid drops, mostly read at second hand, where 0.45 was allowed and predicting none gives 0.94. Under half of the large changes had the right sign. The drops' works were divided by 0.78, for temperature. A real drop lies on the products of its reaction, while this film lies on the unreacted crystal. The angle was not scored, and the height and any barrier are unchecked.", "properties": {}}, "work_of_adhesion_J_per_m2": 0.74, "work_to_part_J_per_m2": 0.74, "work_to_part_before_sides_relax_J_per_m2": 1.4, "work_to_part_by_PET_MAD_J_per_m2": 0.04, "given_back_as_sides_relax_J_per_m2": {"film": 0.08, "ceramic": 0.58}, "contact_angle_degrees": 120, "metal_surface_energy_J_per_m2": 1.5, "ceramic_surface_energy_mean_of_both_faces_J_per_m2": 0.2, "first_layer_above_highest_ceramic_atom_angstrom": 1.77, "first_layer_to_nearest_ceramic_atom": {"Sc–B": {"least_angstrom": 2.49, "mean_angstrom": 2.59, "film_atoms": 7, "film_atoms_near_the_least": 7, "near_means_within_angstrom": 0.35}, "Sc–N": {"least_angstrom": 2.35, "mean_angstrom": 2.5, "film_atoms": 7, "film_atoms_near_the_least": 6, "near_means_within_angstrom": 0.35}}, "in_the_top_angstrom_of_a_cell_of_the_bare_face": "1 N and 1 B", "area_angstrom2": 65.0, "film_principal_strains": [-0.0135, -0.0135], "angle_as_laid_between_film_shortest_in_plane_bond_and_face_shortest_repeat_degrees": 10.9, "k_mesh": [4, 4, 1], "electron_barrier_with_HSE06_edges_eV": 2.02, "ceramic_HSE06_gap_on_its_mesh_eV": 5.73, "barrier_range_over_the_middle_atoms_eV": 0.16, "barrier_definition": "The bulk's HSE06 conduction edge, lined up on the electrostatic potential at the slab's middle atoms, less the slab's r²SCAN+rVV10 Fermi level. The range is the span of those atoms' line-ups. That span is between single sites of a thin, relaxed slab, and isn't the mean's error. In 173 test designs the innermost atoms alone moved the mean by at most about 0.25 eV.", "bulk_HSE06_and_r2SCAN_edges_seconds_on_16_CPUs": 17, "structure_relaxed_by_PET_MAD": {"cell_angstrom": [[-7.502, -4.331, 0.0], [0.0, -8.662, 0.0], [0.0, 0.0, 31.716]], "elements": ["B", "B", "B", "B", "B", "B", "B", "B", "B", "B", "B", "B", "N", "N", "N", "N", "N", "N", "N", "N", "N", "N", "N", "N", "B", "B", "B", "B", "B", "B", "B", "B", "B", "B", "B", "B", "N", "N", "N", "N", "N", "N", "N", "N", "N", "N", "N", "N", "B", "B", "B", "B", "B", "B", "B", "B", "B", "B", "B", "B", "N", "N", "N", "N", "N", "N", "N", "N", "N", "N", "N", "N", "B", "B", "B", "B", "B", "B", "B", "B", "B", "B", "B", "B", "N", "N", "N", "N", "N", "N", "N", "N", "N", "N", "N", "N", "Sc", "Sc", "Sc", "Sc", "Sc", "Sc", "Sc", "Sc", "Sc", "Sc", "Sc", "Sc", "Sc", "Sc", "Sc", "Sc", "Sc", "Sc", "Sc", "Sc", "Sc", "Sc", "Sc", "Sc", "Sc", "Sc", "Sc", "Sc"], "positions_angstrom": [[-4.991, -10.101, 5.502], [-3.741, -7.936, 5.502], [-4.991, -5.77, 5.502], [-1.24, -7.936, 5.502], [-2.49, -5.77, 5.502], [-3.741, -3.605, 5.502], [-7.491, -10.101, 5.502], [-1.24, -3.605, 5.502], [-2.49, -1.439, 5.502], [-6.241, -7.936, 5.502], [-7.491, -5.77, 5.502], [-6.241, -3.605, 5.502], [-6.241, -9.38, 5.5], [-4.991, -7.214, 5.5], [-6.241, -5.048, 5.5], [-2.49, -7.214, 5.5], [-3.741, -5.048, 5.5], [-4.991, -2.883, 5.5], [-1.24, -5.048, 5.5], [-2.49, -2.883, 5.5], [-3.74, -9.38, 5.5], [-7.491, -7.214, 5.5], [-1.24, -0.718, 5.5], [-7.491, -11.545, 5.5], [-6.251, -9.384, 8.813], [-5.001, -7.218, 8.813], [-6.251, -5.053, 8.813], [-2.5, -7.218, 8.813], [-3.751, -5.053, 8.813], [-5.001, -2.887, 8.813], [-1.25, -5.053, 8.813], [-2.5, -2.887, 8.813], [-3.751, -9.384, 8.813], [0.0, -2.887, 8.813], [-1.25, -0.722, 8.813], [0.0, -7.218, 8.813], [-5.001, -10.106, 8.813], [-3.751, -7.94, 8.813], [-5.001, -5.775, 8.813], [-1.25, -7.94, 8.813], [-2.5, -5.775, 8.813], [-3.751, -3.609, 8.813], [0.0, -5.775, 8.813], [-1.25, -3.609, 8.813], [-2.5, -1.444, 8.813], [-6.251, -7.94, 8.813], [0.0, -1.444, 8.813], [-6.251, -3.609, 8.813], [-5.0, -10.143, 12.658], [-3.752, -7.978, 12.652], [-5.003, -5.812, 12.646], [-1.251, -7.978, 12.642], [-2.503, -5.814, 12.63], [-3.751, -3.646, 12.649], [0.003, -5.813, 12.63], [-1.251, -3.643, 12.633], [-2.501, -1.479, 12.658], [-6.251, -7.977, 12.639], [-0.0, -1.479, 12.648], [-6.25, -3.647, 12.65], [-6.252, -9.421, 12.641], [-5.002, -7.256, 12.65], [-6.252, -5.09, 12.65], [-2.501, -7.255, 12.64], [-3.752, -5.09, 12.64], [-5.001, -2.924, 12.663], [-1.251, -5.09, 12.639], [-2.501, -2.924, 12.648], [-3.751, -9.421, 12.664], [-0.001, -2.924, 12.637], [-1.251, -0.758, 12.656], [-0.0, -7.255, 12.639], [-6.265, -9.446, 15.97], [-4.982, -7.281, 16.228], [-6.257, -5.119, 16.348], [-2.486, -7.286, 15.978], [-3.744, -5.127, 15.899], [-5.029, -2.945, 16.219], [-1.253, -5.124, 15.518], [-2.508, -2.977, 16.003], [-3.756, -9.454, 16.558], [-0.008, -2.966, 15.887], [-1.252, -0.819, 16.24], [-0.005, -7.285, 15.857], [-5.049, -10.156, 16.217], [-3.713, -7.981, 16.218], [-4.97, -5.829, 16.12], [-1.235, -8.025, 15.987], [-2.488, -5.848, 15.689], [-3.777, -3.689, 15.998], [-0.006, -5.832, 15.664], [-1.264, -3.695, 15.697], [-2.497, -1.565, 16.236], [-6.25, -7.992, 15.992], [-0.0, -1.554, 16.09], [-6.286, -3.663, 16.063], [-5.404, -10.042, 18.566], [-7.525, -12.497, 18.303], [-6.701, -15.491, 18.301], [-9.881, -14.878, 18.57], [-8.761, -18.081, 18.058], [-12.019, -17.613, 18.32], [-10.96, -12.017, 18.549], [-7.019, -17.441, 20.887], [-9.067, -11.252, 20.886], [-8.031, -14.304, 21.007], [-11.256, -13.753, 21.154], [-10.18, -16.901, 20.894], [-5.842, -11.933, 21.005], [-12.387, -19.352, 21.004], [-5.54, -10.046, 23.624], [-7.683, -12.521, 23.624], [-6.612, -15.614, 23.624], [-9.827, -14.996, 23.624], [-8.755, -18.089, 23.624], [-11.97, -17.47, 23.624], [-10.898, -11.902, 23.624], [-6.969, -17.47, 26.216], [-9.112, -11.283, 26.216], [-8.04, -14.377, 26.216], [-11.256, -13.758, 26.216], [-10.184, -16.852, 26.216], [-5.897, -11.902, 26.216], [-12.327, -19.327, 26.216]]}, "structure_relaxed_by_DFT": {"cell_angstrom": [[-7.502, -4.331, 0.0], [0.0, -8.662, 0.0], [0.0, 0.0, 31.716]], "elements": ["B", "B", "B", "B", "B", "B", "B", "B", "B", "B", "B", "B", "N", "N", "N", "N", "N", "N", "N", "N", "N", "N", "N", "N", "B", "B", "B", "B", "B", "B", "B", "B", "B", "B", "B", "B", "N", "N", "N", "N", "N", "N", "N", "N", "N", "N", "N", "N", "B", "B", "B", "B", "B", "B", "B", "B", "B", "B", "B", "B", "N", "N", "N", "N", "N", "N", "N", "N", "N", "N", "N", "N", "B", "B", "B", "B", "B", "B", "B", "B", "B", "B", "B", "B", "N", "N", "N", "N", "N", "N", "N", "N", "N", "N", "N", "N", "Sc", "Sc", "Sc", "Sc", "Sc", "Sc", "Sc", "Sc", "Sc", "Sc", "Sc", "Sc", "Sc", "Sc", "Sc", "Sc", "Sc", "Sc", "Sc", "Sc", "Sc", "Sc", "Sc", "Sc", "Sc", "Sc", "Sc", "Sc"], "positions_angstrom": [[-4.991, -10.101, 5.502], [-3.741, -7.936, 5.502], [-4.991, -5.77, 5.502], [-1.24, -7.936, 5.502], [-2.49, -5.77, 5.502], [-3.741, -3.605, 5.502], [-7.491, -10.101, 5.502], [-1.24, -3.605, 5.502], [-2.49, -1.439, 5.502], [-6.241, -7.936, 5.502], [-7.491, -5.77, 5.502], [-6.241, -3.605, 5.502], [-6.241, -9.38, 5.5], [-4.991, -7.214, 5.5], [-6.241, -5.048, 5.5], [-2.49, -7.214, 5.5], [-3.741, -5.048, 5.5], [-4.991, -2.883, 5.5], [-1.24, -5.048, 5.5], [-2.49, -2.883, 5.5], [-3.74, -9.38, 5.5], [-7.491, -7.214, 5.5], [-1.24, -0.718, 5.5], [-7.491, -11.545, 5.5], [-6.251, -9.384, 8.813], [-5.001, -7.218, 8.813], [-6.251, -5.053, 8.813], [-2.5, -7.218, 8.813], [-3.751, -5.053, 8.813], [-5.001, -2.887, 8.813], [-1.25, -5.053, 8.813], [-2.5, -2.887, 8.813], [-3.751, -9.384, 8.813], [0.0, -2.887, 8.813], [-1.25, -0.722, 8.813], [0.0, -7.218, 8.813], [-5.001, -10.106, 8.813], [-3.751, -7.94, 8.813], [-5.001, -5.775, 8.813], [-1.25, -7.94, 8.813], [-2.5, -5.775, 8.813], [-3.751, -3.609, 8.813], [0.0, -5.775, 8.813], [-1.25, -3.609, 8.813], [-2.5, -1.444, 8.813], [-6.251, -7.94, 8.813], [0.0, -1.444, 8.813], [-6.251, -3.609, 8.813], [-5.003, -10.14, 12.19], [-3.754, -7.976, 12.189], [-5.005, -5.809, 12.184], [-1.254, -7.975, 12.176], [-2.505, -5.81, 12.152], [-3.754, -3.643, 12.175], [-0.002, -5.809, 12.153], [-1.254, -3.642, 12.152], [-2.504, -1.477, 12.189], [-6.254, -7.974, 12.176], [-0.003, -1.477, 12.184], [-6.254, -3.644, 12.184], [-6.254, -9.418, 12.174], [-5.004, -7.253, 12.19], [-6.254, -5.087, 12.188], [-2.504, -7.253, 12.173], [-3.754, -5.087, 12.17], [-5.004, -2.922, 12.191], [-1.253, -5.087, 12.136], [-2.504, -2.922, 12.173], [-3.754, -9.418, 12.197], [-0.003, -2.922, 12.17], [-1.254, -0.756, 12.191], [-0.003, -7.253, 12.171], [-6.267, -9.412, 15.523], [-4.973, -7.247, 15.683], [-6.255, -5.097, 15.785], [-2.488, -7.258, 15.524], [-3.755, -5.094, 15.356], [-5.029, -2.909, 15.672], [-1.254, -5.096, 15.13], [-2.511, -2.945, 15.497], [-3.754, -9.427, 16.097], [-0.003, -2.931, 15.367], [-1.26, -0.798, 15.665], [-0.005, -7.26, 15.379], [-5.044, -10.126, 15.718], [-3.716, -7.961, 15.722], [-4.976, -5.798, 15.54], [-1.237, -8.002, 15.521], [-2.487, -5.812, 15.295], [-3.778, -3.656, 15.504], [-0.017, -5.805, 15.3], [-1.258, -3.667, 15.284], [-2.506, -1.532, 15.709], [-6.248, -7.957, 15.523], [-0.004, -1.518, 15.548], [-6.284, -3.637, 15.556], [-5.442, -10.005, 18.034], [-7.549, -12.533, 17.787], [-6.698, -15.519, 17.784], [-9.938, -14.956, 18.028], [-8.752, -18.108, 17.617], [-12.037, -17.618, 17.774], [-10.9, -12.038, 18.043], [-7.026, -17.445, 20.378], [-9.047, -11.272, 20.382], [-8.053, -14.345, 20.434], [-11.258, -13.776, 20.667], [-10.196, -16.94, 20.371], [-5.854, -11.941, 20.438], [-12.373, -19.372, 20.441], [-5.544, -10.064, 23.092], [-7.687, -12.539, 23.092], [-6.616, -15.632, 23.092], [-9.831, -15.014, 23.092], [-8.759, -18.107, 23.092], [-11.974, -17.488, 23.092], [-10.902, -11.92, 23.092], [-6.973, -17.488, 25.684], [-9.116, -11.301, 25.684], [-8.044, -14.395, 25.684], [-11.26, -13.776, 25.684], [-10.188, -16.87, 25.684], [-5.901, -11.92, 25.684], [-12.331, -19.345, 25.684]]}, "notes_on_the_results": {"warnings": ["The ceramic's top, from which the height is taken, is at its highest B, and 0.71 Å above the bare face's. Of the atoms in its outer 1 Å, 8 of 12 B have risen by 0.11 to 0.71 Å, 9 of 12 N have risen by 0.11 to 0.33 Å, 1 of 12 B has sunk by 0.26 Å and 1 of 12 N has sunk by 0.11 Å. The rest have kept their heights within 0.1 Å.", "The ceramic itself would cleave for less than the work of adhesion, at 0.40 J/m².", "By PET-MAD's energies of known phases, these two would react, by 0.86 eV an atom. This is their contact before any new phase has grown."]}, "run_times": ["search of a film's placings with PET-MAD (124 atoms): 114 s on 16 vCPUs (AMD EPYC).", "r²SCAN+rVV10 relaxation of a slab, 5 runs (28 to 124 atoms): 26 to 850 s each on 16 vCPUs (Intel Xeon).", "r²SCAN+rVV10 levels of a slab (124 atoms): 113 s on 16 vCPUs (Intel Xeon)."]}